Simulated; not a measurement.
{"formula": "CaYGaO4", "space_group": "Pnma", "property": "lattice thermal conductivity", "of": {"temperature_K": 300}, "method": {"name": "the phonons' Boltzmann equation with three-phonon, four-phonon and isotope scattering, and wave-like tunnelling between branches, on forces from r²SCAN", "program": "The DFT code, phono3py 4.13 and FourPhonon 1.3, with our own scripts for the force constants", "known_error": "In our test of r²SCAN near 300 K on 44 crystals that are bonded in three dimensions, it lay typically 13% above single crystals' measured values and 50% above polycrystals', and one in ten was off by a factor of 2."}, "notes": ["The crystal is taken as perfectly ordered, and any mixing of its elements on one kind of site, as in a solid solution, would usually lower the conductivity, and greatly if their masses differ widely.", "The conductivity is a mean over directions, for the perfect lattice as it is at 0 K, whether or not that survives to this temperature.", "The force constants were fitted to the forces in 50 randomly displaced supercells, with Born charges found by perturbation theory with r²SCAN.", "The strongest bonds set the cubic forces' share, which says little of a loosely held atom.", "The carriers' medians are weighted by the heat that each mode carries, and that of the free path needn't be the product of the other two. These medians follow whichever modes still carry the heat, so more scattering can raise them.", "Branches are counted from the lowest at each wavevector.", "The phonons' mesh has 189 wavevectors, and a listed mode's share of the heat is that of all its equivalent wavevectors together. The modes nearest Γ also stand for the longer waves that the mesh misses, so their shares, and those of the lowest frequencies, depend on the mesh.", "Tunnelling between branches is in the conductivity, and is left out of the shares of the heat and of the medians.", "The grains' walls are taken to scatter every phonon. The values by axis within one grain have the bulk crystal's tunnelling.", "An element's sites are numbered in the order in which the structure lists them.", "Wavevectors q are in the reciprocal axes of the conventional cell.", "The remaining notes are on the crystal's structure and ground state.", "The gap in r²SCAN is typically 20 to 30% too narrow, by our tests."], "structure": {"cell": {"a": 11.355, "b": 6.56, "c": 5.284}, "sites": [["Ca", "4a", 0, 0, 0], ["Y", "4c", 0.2221, 0.25, 0.497], ["Ga", "4c", 0.4032, 0.25, 0.941], ["O", "4c", 0.0525, 0.25, 0.7068], ["O", "4c", 0.3994, 0.25, 0.2826], ["O", "8d", 0.1699, 0.5323, 0.2713]], "relaxed_in": "r²SCAN", "starting_structure": "a calculated one from the Materials Cloud three-dimensional crystals database, as copied in the data set Massive Atomic Diversity"}, "values": {"conductivity_W_per_m_K": 9.7, "conductivity_by_axis_W_per_m_K": {"a": 7.8, "b": 11, "c": 10}, "isotopically_pure_conductivity_W_per_m_K": 9.9, "conductivity_in_100_nm_grains_W_per_m_K": 5.6, "conductivity_by_axis_within_one_100_nm_grain_W_per_m_K": {"a": 4.5, "b": 7.0, "c": 5.5}, "frequency_below_which_heat_is_carried_in_100_nm_grains_cm-1": {"50%": 88, "90%": 195}, "percent_of_heat_by_the_lowest_three_branches_in_100_nm_grains": 52, "lattice_thermal_diffusivity_mm2_per_s": 4.2, "isochoric_heat_capacity_MJ_per_m3_K": 2.33, "heat_carriers": {"median_free_path_nm": 73, "median_speed_km_per_s": 3.4, "median_lifetime_ps": 18, "percent_of_heat_capacity_that_carries_half_the_heat": 0.79}, "frequency_below_which_heat_is_carried_cm-1": {"50%": 66, "90%": 153}, "percent_of_heat_by_frequency_cm-1": {"0 to 50": 31, "50 to 75": 26, "75 to 100": 19, "100 to 125": 9, "125 to 150": 4, "150 to 175": 3, "175 to 200": 2, "200 to 225": 1, "over 225": 4}, "percent_of_heat_by_branch": {"1": 25, "2": 26, "3": 18, "4": 4, "5": 7, "6": 2, "7 to 84": 19}, "modes_that_carry_the_most_heat": [{"branch": 1, "at": "q = (0, 1/7, 1/9)", "equivalent_wavevectors": 4, "frequency_cm-1": 38, "speed_km_per_s": 3.6, "lifetime_ps": 100, "percent_of_heat": 4.6}, {"branch": 3, "at": "q = (0, 0, 1/9)", "equivalent_wavevectors": 2, "frequency_cm-1": 51, "speed_km_per_s": 7.1, "lifetime_ps": 51, "percent_of_heat": 4.6}, {"branch": 3, "at": "q = (0, 1/7, 0)", "equivalent_wavevectors": 2, "frequency_cm-1": 48, "speed_km_per_s": 6.4, "lifetime_ps": 47, "percent_of_heat": 3.7}, {"branch": 2, "at": "q = (1/3, 0, 1/9)", "equivalent_wavevectors": 4, "frequency_cm-1": 43, "speed_km_per_s": 3.4, "lifetime_ps": 61, "percent_of_heat": 3.0}, {"branch": 2, "at": "q = (1/3, 1/7, 1/9)", "equivalent_wavevectors": 8, "frequency_cm-1": 52, "speed_km_per_s": 3.4, "lifetime_ps": 35, "percent_of_heat": 3.0}, {"branch": 2, "at": "q = (0, 1/7, 0)", "equivalent_wavevectors": 2, "frequency_cm-1": 27, "speed_km_per_s": 3.7, "lifetime_ps": 95, "percent_of_heat": 2.5}, {"branch": 3, "at": "q = (0, 1/7, 1/9)", "equivalent_wavevectors": 4, "frequency_cm-1": 68, "speed_km_per_s": 6.5, "lifetime_ps": 17, "percent_of_heat": 2.4}, {"branch": 1, "at": "q = (1/3, 1/7, 1/9)", "equivalent_wavevectors": 8, "frequency_cm-1": 48, "speed_km_per_s": 3.3, "lifetime_ps": 30, "percent_of_heat": 2.4}], "heat_capacity_weighted_anharmonic_linewidth_percent_of_frequency": 1.5, "cubic_forces_at_classical_thermal_displacements_percent_of_harmonic": 17, "four_phonon_percent_of_heat_carrying_phonons_scattering": 3, "tunnelling_percent_of_conductivity": 5}, "ground_state": {"method": "r²SCAN", "program": "dft", "energy_above_hull_meV_per_atom": 0, "magnetic_order": "none"}, "notes_on_the_results": {"notes": ["The conductivity would be 3% higher without four-phonon scattering, and unchanged in the relaxation-time approximation.", "Our own correction for the longest sound waves, which phono3py's mesh samples poorly, gives 16% of the conductivity.", "Tunnelling isn't calculated again for the mean values without four-phonon scattering, with one isotope of each element and in grains, but is held at 0.45 W/(m K).", "By the fitted force constants, the lowest optical mode at Γ is 82 cm⁻¹, moving the atoms mostly along b, with 42% of its kinetic energy on Ca, 22% on Ga, 19% on Y and 16% on O; and the lowest mode of the waves that double the cell, at q = (1/2, 0, 0), is 52 cm⁻¹, moving the atoms mostly along b, with 36% of its kinetic energy on Y, 27% on Ga, 22% on O (12% on O3) and 14% on Ca.", "A separate calculation of its harmonic spectrum, by frozen waves, found no imaginary mode at its own wavevectors."]}, "run_times": {"this_property": ["Drawing of randomly displaced supercells: 2 s on 4 vCPUs (AMD EPYC).", "r²SCAN single point, 50 runs: from 9 s (112 atoms, 2 k-points) to 48 s (140 atoms, 6 k-points) on 16 vCPUs (AMD EPYC), summing to 15 min.", "r²SCAN single point, 4 runs (84 atoms, 2 k-points): 18 to 35 s each on 4 vCPUs (AMD EPYC), summing to 93 s.", "r²SCAN DFPT permittivity and Born charges with their ground state (28 atoms, 24 k-points, further k-points of its own for the field's response): 29 s on 16 vCPUs (AMD EPYC).", "phono3py and FourPhonon, phonon Boltzmann transport with three-phonon scattering and randomly sampled four-phonon processes, after a fit of force constants to given forces (28 atoms, 189 three-phonon q-points): 5.7 min on 16 vCPUs (AMD EPYC).", "Together these used 5.8 vCPU-hours."]}}